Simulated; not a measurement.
{"formula": "CuAuSe3S", "space_group": "P2_1/m", "property": "effective masses", "method": {"name": "r²SCAN without spin–orbit coupling or phonons, as the bare bands' conductivity masses, averaged over each edge's carriers at 300 K", "program": "The DFT code and BoltzTraP2 26.3.1", "known_error": "Our tests don't cover masses that fail their checks, or that are from a gap under 0.1 eV."}, "notes": ["Carrier masses, by BoltzTraP2 on the DFT code's bands in r²SCAN without spin–orbit coupling, whose gap is 0.10 eV. They are averaged over the carriers in all of a band edge's valleys at 300 K, with one relaxation time. Below, k is in the reciprocal axes of the conventional cell. The figures in these notes are only a guide, and aren't given as values.", "The remaining notes are on the crystal's structure and ground state.", "r²SCAN puts Cu's and Ag's filled d levels too high, so such a compound's gap is typically 0.6 to 1.1 eV too narrow, and can close."], "caution": "Some of these results are doubtful; see the notes after them.", "values": {"electron_mass_mₑ": null, "hole_mass_mₑ": null}, "structure": {"cell": {"a": 4.403, "b": 7.392, "c": 8.01, "beta": 91.3}, "sites": [["Cu", "2e", 0.4848, 0.25, 0.3304], ["Au", "2a", 0, 0, 0], ["Se", "2e", 0.5626, 0.25, 0.6335], ["Se", "4f", 0.1092, 0.0027, 0.3067], ["S", "2e", 0.6851, 0.25, 0.07]], "relaxed_in": "r²SCAN", "starting_structure": "a calculated one, made by putting other elements into a structure from the Materials Project or the Crystallography Open Database and relaxing it with the learned potential PET-OMat"}, "ground_state": {"method": "r²SCAN", "program": "dft", "energy_above_hull_meV_per_atom": 28, "magnetic_order": "none"}, "notes_on_the_results": {"notes": ["Electrons, whose edge lies at Γ: 0.14 mₑ at 4° from c, 0.49 at 4° from the normal to the bc plane and 1.82 along b, with a harmonic mean of 0.30. Their density-of-states mass, with all bands and valleys, is 0.55 mₑ. At the edge's own wavevector, the next band lies 1.03 eV higher. Among the states within 0.1 eV of the edge, that vertical distance falls to about 0.86 eV.", "Holes, whose edge lies at a point near k = (0.46, 0, 0.35): 0.41 mₑ at 23° from a, 0.45 along b and 0.80 at 5° from [101], with a harmonic mean of 0.51. Their density-of-states mass, with all bands and valleys, is 0.79 mₑ. At the edge's own wavevector, the next band lies 0.32 eV lower. Among the states within 0.1 eV of the edge, that vertical distance falls to zero.", "With a gap under 0.1 eV the masses are unsure, since a slight error in the levels could close it, or change a light mass greatly."]}, "run_times": {"this_property": ["r²SCAN single point with band energies, 6 runs (12 atoms, 90 k-points): from 10 s (bands at 85 k-points) to 22 s (bands at 293 k-points) on 16 vCPUs (AMD EPYC), summing to 1.7 min.", "r²SCAN single point with band energies (12 atoms, 90 k-points, bands at 1 k-point): 20 s on 4 vCPUs (AMD EPYC).", "BoltzTraP2, band interpolation and Boltzmann transport (12 atoms, 4 bands, 656 irreducible k-points): 24 s on 4 vCPUs (Intel Xeon).", "Together these used 30 vCPU-minutes."]}}